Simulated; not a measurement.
{"formula": "PdGeSeS2", "space_group": "C2/m", "property": "large polarons", "method": {"name": "r²SCAN+rVV10, by Fröhlich's model and Feynman's solution of it, from the band masses, the Born charges and the vibrations at Γ, with the response to a field in r²SCAN", "program": "dft", "known_error": "In our tests on six simple semiconductors and halides, the electrons' coupling lay within 20% of the value that follows from measurements in five (listed by Devreese, arXiv:cond-mat/0004497) and was half of it in CuCl (whose measured phonon we took from memory), and holes, edges of d or f bands and compounds of Pb, Bi or Po weren't tested."}, "notes": ["Spin–orbit coupling is left out. Where an edge is made of the levels of Se, other than s levels, it can change that carrier's mass severalfold, and the other values change with the mass.", "Masses are in electron masses, at the polar phonons' energy from each band edge, and α is the Fröhlich coupling. The model leaves out short-range forces, which can trap a carrier whatever its α.", "Here k is in the reciprocal vectors of the cell that is given.", "The remaining notes are on the crystal's structure and ground state.", "The gap in r²SCAN+rVV10 is typically 20 to 30% too narrow, by our tests."], "caution": "Some of these results are doubtful; see the notes after them.", "values": {"electron_frohlich_coupling": 0.201, "electron_polaron_binding_meV": 7.6, "electron_polaron_mass_m_e": 0.43, "hole_frohlich_coupling": 0.333, "hole_polaron_binding_meV": 13, "hole_polaron_mass_m_e": 1.2, "mean_longitudinal_polar_phonon_meV": 39}, "structure": {"cell": {"a": 14.324, "b": 3.502, "c": 9.364, "beta": 107.33}, "sites": [["Pd", "4i", 0.1174, 0, 0.4823], ["Ge", "4i", 0.4152, 0, 0.1904], ["Se", "4i", 0.4118, 0, 0.7071], ["S", "4i", 0.1294, 0, 0.9646], ["S", "4i", 0.3251, 0, 0.3476]], "relaxed_in": "r²SCAN+rVV10", "starting_structure": "a calculated one from the Open Quantum Materials Database"}, "ground_state": {"method": "r²SCAN+rVV10", "program": "dft", "energy_above_hull_meV_per_atom": 2, "magnetic_order": "none"}, "notes_on_the_results": {"notes": ["ε∞ is 7.63 and ε₀ is 8.68, and 1/ε∞ − 1/ε₀, as a mean over directions, is 0.0153. The longitudinal polar modes that screen most lie between 17 and 51 meV. One mean stands for them only roughly.", "Electrons, at a point near k = (0.07, 0.23, −0.51): the conductivity mass is 0.42, and α uses ⟨√m⟩² = 0.47. Summed over the polar modes, α is 0.20, and with a mean phonon of 38 meV the length √(ħ/2mω) is 14.7 Å. The polaron is bound by 7.6 meV, and its mass is 0.43. With the band's anisotropy, the coupling is taken to add to the polaron's mass as α = 0.23 would in a round band. By direction and band, the masses run from about 0.28 to 1.4 or more, so one mass stands for them only roughly.", "Holes, at the zone-boundary point k = (0, 0, 0.5): the conductivity mass is 1.2, and α uses ⟨√m⟩² = 1.3. Summed over the polar modes, α is 0.33, and with a mean phonon of 39 meV the length √(ħ/2mω) is 8.8 Å. The polaron is bound by 12.9 meV, and its mass is 1.2. By direction and band, the masses run from about 0.63 to 2.1 or more, so one mass stands for them only roughly.", "With so narrow a calculated gap, ε∞ and a light band's mass can be far off, and the polarons' values with them."]}, "run_times": {"this_property": ["r²SCAN+rVV10 finite-difference Γ-point phonons with their ground state (10 atoms, 60 k-points): 86 s on 16 vCPUs (Intel Xeon).", "r²SCAN DFPT permittivity and Born charges with their ground state (10 atoms, 60 k-points, further k-points of its own for the field's response): 25 s on 16 vCPUs (AMD EPYC).", "r²SCAN+rVV10 single point with band energies, 2 runs (10 atoms, 60 k-points): 18 s (bands at 105 k-points) and 31 s (bands at 393 k-points) on 16 vCPUs (Intel Xeon).", "r²SCAN+rVV10 single point with band energies (10 atoms, 60 k-points, bands at 1 k-point): 16 s on 4 vCPUs (Intel Xeon).", "Together these used 44 vCPU-minutes."]}}